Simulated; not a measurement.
{"formula": "C12H16F6O6", "space_group": "P2_12_12", "property": "band gap", "method": {"name": "HSE06, without phonons or spin–orbit coupling, but for the values that name the coupling", "program": "dft", "known_error": "In our tests on crystals of molecules or rare-gas atoms, HSE06's gap was 2 to 4.6 eV narrower than our G₀W₀'s and 3.8 narrower than one measured band gap, though 0.3 above one edge of absorption."}, "notes": ["HSE06's band edges were sought on its k-mesh, at points where the ground state's bands lie at or near their edges, and where its own levels pointed to a narrower gap. So a place that symmetry doesn't fix is usually taken from those bands, and is only rough.", "Coordinates of k are in the reciprocal axes of the conventional cell."], "structure": {"cell": {"a": 4.938, "b": 19.305, "c": 7.799}, "sites": [["C", "4c", 0.0183, 0.1006, 0.409], ["C", "4c", 0.0315, 0.3987, 0.1001], ["C", "4c", 0.0555, 0.3218, 0.1465], ["C", "4c", 0.107, 0.9716, 0.4092], ["C", "4c", 0.1872, 0.8416, 0.4074], ["C", "4c", 0.2561, 0.813, 0.7], ["H", "4c", 0.0928, 0.7907, 0.4009], ["H", "4c", 0.0117, 0.2618, 0.9488], ["H", "4c", 0.1474, 0.6956, 0.1832], ["H", "4c", 0.154, 0.107, 0.5186], ["H", "4c", 0.143, 0.1073, 0.2943], ["H", "4c", 0.2379, 0.9774, 0.2964], ["H", "4c", 0.2377, 0.9777, 0.5217], ["H", "4c", 0.1671, 0.3469, 0.6963], ["O", "4c", 0.0454, 0.781, 0.7088], ["O", "4c", 0.1455, 0.3433, 0.4378], ["O", "4c", 0.1607, 0.2851, 0.0077], ["F", "4c", 0.1107, 0.5661, 0.2173], ["F", "4c", 0.0957, 0.5937, 0.9488], ["F", "4c", 0.2237, 0.9287, 0.9151]], "relaxed_in": "r²SCAN+rVV10", "starting_structure": "a measured one from the Crystallography Open Database"}, "values": {"band_gap_eV": 7.07, "gap_type": "indirect", "valence_top_at": "Γ", "conduction_bottom_at": "near k = (0.45, 0.08, 0.06)", "least_direct_gap_eV": 7.12, "least_direct_gap_at": "near k = (0.43, 0, 0)", "band_gap_with_spin_orbit_eV": 7.07}, "ground_state": {"method": "r²SCAN+rVV10", "program": "dft", "energy_above_hull_meV_per_atom": 242, "band_gap_eV": 5.76, "magnetic_order": "none"}, "notes_on_the_results": {"notes": ["Spin–orbit coupling doesn't change the gap in r²SCAN on this structure, and so is taken not to change HSE06's.", "The remaining notes are on the crystal's structure and ground state.", "Its volume ends 6% smaller than in the measured structure from which it began. The calculation leaves out thermal and zero-point expansion."]}, "run_times": {"this_property": ["HSE06 single point with band energies (80 atoms, 8 k-points, bands at 7 k-points): 32 s on 32 vCPUs (AMD EPYC).", "r²SCAN single point, 2 runs (80 atoms): 27 s (18 k-points) and 34 s (48 k-points) on 16 vCPUs (Intel Xeon).", "r²SCAN single point with band energies, 2 runs (80 atoms, 18 k-points): 27 s (bands at 40 k-points) and 28 s (bands at 27 k-points) on 16 vCPUs (AMD EPYC).", "r²SCAN+SOC single point with band energies (80 atoms, 18 k-points, with a search for the band edges over many further k-points): 6.2 min on 16 vCPUs (Intel Xeon).", "Together these used 2.4 vCPU-hours.", "Of these, the runs added for a study of the band edges with spin–orbit coupling (methods run: r²SCAN, r²SCAN+SOC) used 2.2 vCPU-hours.", "A calculation may also rest on runs that weren't added for it."]}}